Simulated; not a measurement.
{"material": "amorphous Y₂O₃", "defect": "Sr in place of Y", "method": "These results are calculated by density functional theory, in the hybrid HSE06 unless a key names another functional. The film is modelled by 6 periodic cells, with no surface, which were chosen from 12 for a low energy and a wide gap. First the learned potential PET-MAD-S 1.6 quenched them from the melt at about 600 K/ps, with springs to keep hot anions from pairing. r²SCAN then aged each by keeping whichever of over 100 local disturbances lowered it, and r²SCAN+rVV10 relaxed it to zero stress. Plain r²SCAN then relaxed its atoms once more. Each site is a random Y atom of a cell. The film only relaxes about the defect, and isn't melted or annealed with it, so an impurity that was there during growth may be bonded otherwise. Our plane-wave PAW DFT code relaxed each charge at fixed volume and spin, first in r²SCAN (500 eV) from distorted starts and from the neighbouring charges' structures, and then in HSE06 (450 eV) from the best of those, at the k-point (¼, ¼, ¼), with Γ too for the band edges. Spin–orbit coupling and zero-point motion are left out. Charged cells have Kumagai and Oba's correction, and vertical levels that of Gake et al., both in our own code, with the film's dielectric constants from perturbation theory in r²SCAN, at Γ in one to three of its cells.", "known_error": "In our tests, mostly on vacancies, H and main-group guests in oxides and nitrides, a site's thermodynamic level in HSE06 moved by 0.05 eV in VASP at the same structures (root mean square), by 0.2 in a cell four times as large, and by 0.2 with 60% more starts, which moved a mean of six sites by 0.1. Most hardly moved, and a few by 1 eV or more. Those starts moved HSE06's vertical levels by 0.4 eV, and formation energies in both HSE06 and r²SCAN by 0.2, apart from two sites in Si₃N₄. Where we compared them, HSE06's gaps of such cells lay from about 1.5 eV under measured ones (SiO₂ and AlN) to about 1 over (Nb₂O₅), so whether a level near an edge is in a real film's gap isn't settled.", "check_against_measurements": "In HSE06, eleven vertical levels in amorphous oxides were 0.9 eV from measured absorption, photoemission and detrapping energies (root mean square), which misses our bar of 0.6, though an absorption also has the attraction that these leave out. The error in a change was 1.2 eV, against 2.1 for predicting none. HSE06's thermodynamic levels in two silicate glasses failed against redox potentials in melts: under 80% of pairs were in order, and changes were worse than predicting none. A melt compensates each charge and these cells don't, and the errors follow the defect's charge, by about 1 eV for each unit.", "definitions": "A level is the Fermi level at which two relaxed charges are equal in energy, whatever barrier lies between them. A vertical level keeps the atoms of its first charge, and has no attraction between electron and hole. Each method's edges are its own highest filled and lowest empty levels of the same cell with nothing added. They can be tail states, and they and the film's own traps can lie on the miscoordinated atoms that a fast quench leaves. U is the level at which a charge gains an electron less that at which it loses one. It is given only at sites where every carrier is on or beside the defect, and the spin on the Sr changes in both steps with no bond between anions made or broken, so its mean needn't be the difference of the mean levels. A carrier counts as spread if under about half of it lies in a sphere of 15 atoms' volume. So small a cell can't hold a shallow, hydrogen-like state. A state with no unpaired electron is spin-restricted. Each method has its own state of each charge, which is the lowest that it found, except that one with a spread carrier has to be 0.7 eV lower to count, and one with a carrier trapped elsewhere 0.5 eV. Charges that weren't tried can be lower, as the film itself can trap further carriers. A bond is any contact within 0.45 Å of the covalent radii's sum that no third atom bridges at over 80°. Formation energies have the Fermi level at the method's own valence edge, and exchange atoms with fcc Sr and hcp Y. They leave out what the glass itself gained, where undoing the defect shows a gain. If the Sr held all the change, its formal valence would be the charge plus 3. An atom's spin or share is that in its Voronoi cell.", "charges_tried": ["0", "−1"], "site": "6 of 6", "place_angstrom": [6.01, 2.39, 6.48], "bonds_of_the_Y_that_was_there_in_r2scan": "O at 2.15, O at 2.19, O at 2.20, O at 2.27, O at 2.40, O at 2.95 Å", "the_host_cells_atoms_by_number_of_bonds_in_r2scan": {"O": {"3": 6, "4": 49, "5": 8}, "Y": {"5": 8, "6": 24, "7": 10}}, "structure_before_relaxing_made_from_the_r2scan_host": {"lattice_angstrom": [[11.605, -0.215, 0.183], [-0.215, 11.305, 0.391], [0.176, 0.379, 11.772]], "positions_angstrom": {"O1": [-0.41, 0.93, 12.12], "O2": [6.47, 3.55, 2.12], "O3": [4.42, 1.13, 8.62], "O4": [11.68, 0.71, 3.46], "O5": [8.88, 2.9, -0.3], "O6": [1.23, 11.81, 10.19], "O7": [3.0, 3.74, 3.3], "O8": [2.15, 9.4, 5.01], "O9": [9.16, 2.16, 5.66], "O10": [8.47, 10.74, 4.76], "O11": [7.64, 7.24, 1.96], "O12": [4.98, 7.55, 0.39], "O13": [8.04, 4.28, 8.83], "O14": [4.86, 3.92, 7.53], "O15": [8.66, 6.51, 5.47], "O16": [3.49, 5.86, 12.77], "O17": [0.85, 2.41, 6.83], "O18": [4.83, 4.09, 11.11], "O19": [11.3, 9.47, 8.98], "O20": [5.01, 6.1, 3.46], "O21": [5.11, 1.3, 1.24], "O22": [7.23, 9.46, 10.69], "O23": [4.6, -0.33, 10.94], "O24": [2.34, 4.78, 6.67], "O25": [6.36, 1.34, 4.34], "O26": [8.98, 1.95, 2.37], "O27": [11.36, -3.45, 5.2], "O28": [9.47, 0.13, 8.79], "O29": [1.27, 5.85, 9.19], "O30": [10.18, 9.02, 3.08], "O31": [7.47, 10.83, 1.96], "O32": [4.38, 6.94, 6.11], "O33": [2.37, 1.24, 0.44], "O34": [9.74, 6.92, 9.36], "O35": [5.02, 9.41, 8.68], "O36": [10.98, -0.19, 6.25], "O37": [11.0, 2.53, 9.35], "O38": [3.23, 0.76, 3.18], "O39": [2.44, 7.26, 3.02], "O40": [6.64, 6.77, 8.23], "O41": [6.85, 1.7, 10.5], "O42": [1.17, 6.44, 0.11], "O43": [11.4, 6.46, 3.01], "O44": [8.24, 9.14, 7.31], "O45": [4.02, 2.17, 5.59], "O46": [4.13, 6.34, 9.62], "O47": [10.5, 8.8, 11.59], "O48": [11.62, 3.65, 3.72], "O49": [10.12, 5.8, 12.34], "O50": [1.66, 9.56, 1.69], "O51": [8.98, 4.79, 3.36], "O52": [2.45, 3.23, 9.67], "O53": [2.2, -0.04, 7.03], "O54": [4.93, 9.97, 5.59], "O55": [4.92, 9.47, 2.63], "O56": [7.24, 1.13, 7.72], "O57": [1.97, 8.42, 8.15], "O58": [10.48, 4.89, 6.88], "O59": [6.31, 4.12, 5.04], "O60": [6.84, 8.33, 4.67], "O61": [0.95, 3.95, 12.55], "O62": [1.82, 8.77, -0.97], "O63": [6.85, 6.02, 11.0], "Y64": [12.11, 10.28, 11.99], "Y65": [0.63, 9.45, 6.77], "Y66": [9.24, 9.2, 9.6], "Y67": [9.89, -0.1, 2.38], "Y68": [11.25, 1.9, 5.21], "Y69": [2.97, 6.59, 7.81], "Y70": [7.95, 2.93, 3.99], "Y71": [4.27, 2.02, 10.8], "Y72": [4.12, 8.07, 4.18], "Y73": [10.21, 3.65, 1.7], "Y74": [6.04, 11.23, 9.72], "Y75": [6.54, 8.94, 1.12], "Y76": [1.57, 5.32, 2.31], "Y77": [12.02, 4.1, 8.07], "Y78": [7.13, 6.16, 3.88], "Y79": [2.92, 10.37, 9.27], "Y80": [4.12, 4.8, 5.22], "Y81": [8.73, 6.05, 7.61], "Y82": [3.48, 10.9, 1.71], "Y83": [4.79, 2.4, 3.14], "Y84": [0.05, 0.7, 8.11], "Y85": [0.46, 7.74, 9.99], "Y86": [3.21, 11.25, 5.59], "Y87": [0.73, 8.62, 3.51], "Y88": [3.0, 2.51, 7.56], "Y89": [2.8, 7.74, 0.74], "Y90": [7.24, 1.73, 0.84], "Y91": [6.44, 10.56, 4.01], "Y92": [8.85, 5.36, 10.76], "Y93": [1.61, 2.08, 2.36], "Y94": [0.57, 1.98, -0.86], "Y95": [9.12, 8.68, 5.16], "Y96": [5.59, 5.66, 12.82], "Y97": [9.82, 7.26, 1.63], "Y98": [5.84, 4.81, 9.26], "Y99": [2.65, 5.15, 10.88], "Y100": [10.55, 5.49, 4.78], "Y101": [6.04, 8.44, 6.84], "Y102": [8.75, 2.23, 9.43], "Y103": [8.59, 11.41, 6.92], "Y104": [5.78, 7.83, 10.08], "Sr105": [6.01, 2.39, 6.48]}}, "gap_in_hse06_ev": 5.1, "gap_in_r2scan_ev": 4.08, "levels": [{"charges": "0/−1", "above_valence_edge_in_hse06_ev": 1.07, "below_conduction_edge_in_hse06_ev": 4.03, "above_valence_edge_in_r2scan_ev": 0.36, "notes_on_hse06": ["Here a carrier lies mainly on the film's atoms beyond the defect's first neighbours at charge 0, in a trap that the film has anyway or that the defect made."]}], "states_in_hse06": [{"charge": "0", "unpaired_electrons": 1, "carriers": "some trapped elsewhere in the film", "lowest_of_the_charges_tried_at_fermi_levels": "below 1.07 eV", "formation_energy_in_r2scan_ev": 3.73, "bonds_of_the_added_Sr": "O at 2.30, O at 2.41, O at 2.43, O at 2.46, O at 2.65, O at 3.01 Å", "atoms_with_most_spin": [{"atom": "O42", "spin": 0.67, "from_the_added_atom_angstrom": 8.4, "bonds": "Y at 2.26, Y at 2.35, Y at 2.38, Y at 2.71 Å"}, {"atom": "O16", "spin": 0.3, "from_the_added_atom_angstrom": 7.1, "bonds": "Y at 2.19, Y at 2.19, Y at 2.21, Y at 2.29 Å"}], "other_minima": [{"uncorrected_energy_over_this_in_hse06_ev": 0.36, "unpaired_electrons": 1}, {"uncorrected_energy_over_this_in_hse06_ev": 0.87, "unpaired_electrons": 1, "carriers": "on or beside the defect"}], "unpaired_electrons_tried_in_either_method": [1], "starts": {"HSE06": 4, "r²SCAN": 10}, "largest_force_ev_per_angstrom": 0.014, "relaxed_positions_of_atoms_that_moved_over_0.15_angstrom": {"O14": [4.75, 4.1, 7.54], "O16": [3.36, 5.96, 12.68], "O25": [6.38, 1.33, 4.16], "O28": [9.62, 0.09, 8.83], "O42": [1.29, 6.32, 0.28], "O56": [7.39, 0.97, 7.88], "O59": [6.31, 4.22, 4.91], "Y85": [0.44, 7.79, 9.8], "Sr105": [6.17, 2.41, 6.57]}}, {"charge": "−1", "unpaired_electrons": 0, "lowest_of_the_charges_tried_at_fermi_levels": "above 1.07 eV", "formation_energy_in_r2scan_ev": 4.09, "correction_included_in_hse06_ev": 0.11, "bonds_of_the_added_Sr": "O at 2.29, O at 2.42, O at 2.42, O at 2.46, O at 2.66, O at 2.94 Å", "other_minima": [{"uncorrected_energy_over_this_in_hse06_ev": 0.06, "unpaired_electrons": 0}], "unpaired_electrons_tried_in_either_method": [0], "starts": {"HSE06": 2, "r²SCAN": 8}, "largest_force_ev_per_angstrom": 0.015, "relaxed_positions_of_atoms_that_moved_over_0.15_angstrom": {"O14": [4.72, 4.13, 7.53], "O25": [6.35, 1.32, 4.17], "O28": [9.62, 0.09, 8.83], "O56": [7.39, 0.98, 7.88], "Sr105": [6.14, 2.41, 6.59]}}]}